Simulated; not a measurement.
{"formula": "Cs4TlNp3O12", "space_group": "I4/mmm", "property": "Mössbauer parameters", "of": {"nucleus": "237Np"}, "method": {"name": "r²SCAN", "program": "dft", "known_error": "In our tests its isomer shifts missed 6 measured ones by 6 mm/s on average, of a range of 92."}, "notes": ["The parameters are for atoms at rest. They are calculated with harder PAW data than usual. Velocities are for the γ ray of 59.54 keV. They are calculated without the U, on the structure and in the magnetic order that r²SCAN+U gave. The coupling is eQVzz, for the ground level's tabulated quadrupole moment Q of +3886 mb (Stone, IAEA, INDC(NDS)-0833, 2021). A site's number counts its element's sites in the structure's order.", "The isomer shift is against NpAl₂, from the density at the nucleus by a straight line that is fitted to the measured shifts of 6 sites. So few sites, of which only one is in a metal, make the known error itself unsure. The one of Np(VI) was missed by 16 mm/s when it was left out of the fit. We haven't compared this nucleus's calculated couplings with measured ones.", "Spin–orbit coupling is left out, which can move the gradients at and beside Tl and Np. In our tests it moved some heavy elements' by next to nothing, and Bi's in Bi₂Se₃ by over half.", "The gradients are those of the magnetic state, whose order, uneven filling of the orbitals or slight distortion can give a site a gradient or an asymmetry that the structure's symmetry forbids.", "The remaining notes are on the crystal's structure and ground state.", "The ground state's moments on neptunium are the spins alone, without the orbital moments that spin–orbit coupling brings. The real moments on neptunium, and their order, may be quite different, or they may vanish.", "With spin–orbit coupling a gap in r²SCAN+U is usually too narrow, so it needn't be nearer the real one than the gap without.", "r²SCAN+U can choose the wrong magnetic order, or give one to a crystal that really has none.", "With a U, an order of the f orbitals can distort a crystal far more than it really does."], "caution": "The crystal's structure or ground state is in some doubt; see the notes after the results.", "values": {"sites": {"Np1": {"isomer_shift_mm_per_s": -76, "quadrupole_coupling_mm_per_s": null}, "Np2": {"isomer_shift_mm_per_s": -52, "quadrupole_coupling_mm_per_s": null}}, "mean_isomer_shift_mm_per_s": -60}, "structure": {"cell": {"a": 8.99, "c": 8.946}, "sites": [["Cs", "8f", 0.25, 0.25, 0.25], ["Tl", "2a", 0, 0, 0], ["Np", "2b", 0, 0, 0.5], ["Np", "4c", 0, 0.5, 0], ["O", "4d", 0, 0.5, 0.25], ["O", "4e", 0, 0, 0.294], ["O", "8i", 0.2961, 0, 0], ["O", "8j", 0.2598, 0.5, 0]], "relaxed_in": "r²SCAN+U (U = 1 eV on Np)", "starting_structure": "a calculated one from the Alexandria database"}, "ground_state": {"method": "r²SCAN+U", "program": "dft", "energy_above_hull_meV_per_atom": 47, "magnetic_order": "antiferromagnetic"}, "notes_on_the_results": {"notes": ["At Np1 the calculation gives a quadrupole coupling eQVzz of +181.98 mm/s, from Vzz = +93.0 along c (towards a neighbouring O) and η = 0, with Vzz in 10²¹ V/m².", "At Np2 the calculation gives a quadrupole coupling eQVzz of +138.13 mm/s, from Vzz = +70.6 at right angles to c (towards a neighbouring O) and η = 0.27, with Vzz in 10²¹ V/m².", "No quadrupole coupling is given as a value, since the f shell may be partly filled, and this calculation can't be relied on for which of its orbitals are filled.", "No hyperfine field is given, since at Np it usually comes mostly from the 5f electrons' orbital moment, which needs spin–orbit coupling.", "The remaining notes are on the crystal's structure and ground state.", "The crystal's relaxation began in space group Im-3m with 20 atoms in the primitive cell, and didn't keep that symmetry.", "The electrons with a U may settle in several states, and this is the lowest that a search found in this cell."]}, "run_times": {"this_property": ["r²SCAN single point (20 atoms, 3×3×3 k-mesh, spin-polarised): 2.5 min on 4 vCPUs (Intel Xeon).", "r²SCAN single point (20 atoms, 5×5×5 k-mesh, spin-polarised): 56 s on 16 vCPUs (Intel Xeon).", "r²SCAN single point with electric field gradients (20 atoms, 5×5×5 k-mesh, spin-polarised, 800 eV cutoff): 2.8 min on 16 vCPUs (Intel Xeon).", "Together these used 70 vCPU-minutes."]}}